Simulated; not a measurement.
{"formula": "Rh2AuBe3", "space_group": "P4/mmm", "property": "Bader charges", "method": {"name": "r²SCAN, with Bader's analysis of the density", "program": "our DFT code", "known_error": "In our tests on over 100 crystals, our DFT code's and VASP's mean charges of an element differed by 0.01 e in the median, and by about 0.3 e at most, in perchlorates, where our DFT code's match a calculation with all the electrons."}, "notes": ["A Bader charge is not an oxidation state: in a salt it's usually smaller, and in an alloy it also counts how the atoms share the space.", "Our own script averages the atoms' charges, and gives any maximum of the density on a bond between two like atoms of a non-metal or metalloid to those atoms.", "Electrons between the atoms, as in an electride, count as an atom's unless the density has a maximum there.", "The values leave out spin–orbit coupling."], "values": {"mean_charges_e": {"Rh": -1.89, "Au": -0.96, "Be": 1.58}, "mean_basin_volumes_Å3": {"Rh": 20.3, "Au": 20.5, "Be": 2.1}}, "structure": {"cell": {"a": 2.841, "c": 8.363}, "sites": [["Rh", "2g", 0, 0, 0.3362], ["Au", "1a", 0, 0, 0], ["Be", "1d", 0.5, 0.5, 0.5], ["Be", "2h", 0.5, 0.5, 0.2001]], "relaxed_in": "r²SCAN", "starting_structure": "a calculated one from the Open Quantum Materials Database"}, "ground_state": {"method": "r²SCAN", "program": "our DFT code", "energy_above_hull_meV_per_atom": 12, "magnetic_order": "none"}, "notes_on_the_results": {"notes": ["The remaining notes are on the crystal's structure and ground state.", "The crystal lies 12 meV per atom above another structure of this formula, one built by analogy with a form of Mg₃Rh₂Au, in space group Cmmm."]}, "run_times": {"this_property": ["Our DFT code, r²SCAN single point with Bader charges (6 atoms, 1,296 k-points): 23 s on 4 vCPUs (Intel Xeon)."]}}